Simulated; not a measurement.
{"material": "amorphous SiO₂/largely crystalline HfO₂ with an oxide layer of Mg, at 3.6×10¹⁴ cations/cm²", "family": "thinner and thicker dipole layers between amorphous silica and largely crystalline hafnia", "design": {"dopant": "Mg", "codopant": null, "share": 50, "cations": 4}, "added_cations_1e14_per_cm2": {"Mg": 3.63}, "method": "Learned potentials made this structure. NEP89 quenched the two films, and PET-MAD relaxed them, and then, with every mass set to 25 u, melted the middle of the stack at 5000 K, held it at 3200 K for 4.5 ps, cooled it to 1400 K in 9 ps and then to 100 K, and relaxed it. r²SCAN at 500 eV (PAW, Γ point, dipole correction) then relaxed it for up to 12 steps, towards 0.12 eV/Å. Atoms tagged 0 stayed where the potentials put them, and those tagged 2 moved as one body. The undoped stacks' and crystalline oxides' values were calculated beforehand in the DFT code, with the same PAW files. A threshold shift is the vacuum step of a blank, which is the same stack with a layer of HfO₂, less this stack's. The blank's layer has as many cations as this one. What HSE06 adds to the blank is taken from a blank with eight. No cell was tested for whether bonds still join the silica to the hafnia.", "check_against_measurements": "At this dose the method failed its check. With La, Al and Y, mean shifts from the blank were 0.165 V off, where predicting no shift gives 0.166, though the three came out in the measured order. From the stack with no layer, which wasn't the check's zero, they were 0.05 V off. The measured values were interpolated or scaled from other doses, and the other elements and quantities are unchecked at this one. Measured with Mg alone, in other stacks: −0.2 V (Ritzenthaler et al., ICICDT 2015) and −0.5 V (Sato et al., VLSI Symposium 2008), both at unknown doses.", "limits": "There is no silicon channel, gate metal or fixed charge, and the layer was put at the interface by hand. The potentials have no explicit long-range electrostatics. PET-MAD's energies favour large dipoles more than r²SCAN's do, so it probably exaggerates differences between layers. The slab's free faces can set its gap. The melt's height is fixed by an assumed volume for each oxide, which the added thickness mostly repeats.", "note": "This is one small glass. Its step scatters from glass to glass by 0.6 to 1.2 V, depending on the layer, so only the mean of many is a prediction. A state's shares are as the DFT code divides it among the atoms, and another division would give other shares.", "zero_of_the_shifts": "The blank only adds HfO₂ to HfO₂, which should shift nothing, yet its vacuum step lies 0.21 ± 0.05 V from that of the stack with no layer, for an unknown cause. So the zero of these shifts is unsure by about that much, and those from the blank were mostly more negative than the measured ones.", "threshold_shift_of_all_cells_V": {"mean": -0.235, "standard_error": 0.078, "cells": 127, "mean_from_the_stack_with_no_layer": -0.021}, "r2SCAN": {"vacuum_step_hafnia_less_silica_eV": -0.511, "slab_gap_eV": 4.24, "highest_filled_state_shares": {"Si": 0.0, "O": 0.96, "Hf": 0.04, "Mg": 0.0}, "lowest_empty_state_shares": {"Si": 0.16, "O": 0.64, "Hf": 0.13, "Mg": 0.07}, "threshold_shift_V": -0.651, "largest_force_left_eV_per_angstrom": 0.093, "dopants": {"Mg": {"effective_coordination_number": 4.3, "oxygen_bond_angstrom": 2.03, "share_of_its_oxygens_on_Si": 0.31, "share_of_its_oxygens_on_Hf": 0.69}}, "Si_O_Si_bridges": 45, "oxygens_on_one_Si": 6, "O_O_bonds": 0}, "structure_from_the_learned_potentials": {"cell_angstrom": [10.5, 10.5, 27.0], "elements": "Si Si O O Si O O Si O Si Si Si O O O O Si Si O O O O Si O O O O O Si O Si O O O O O Si O Si O Si O O O O O O O O O Si O Si Si Si Si O Si O O O O O Si Si O O O O O O Si O Hf O Hf O O O O O O O O O Hf O Hf Hf O O O O O O Hf Hf O Hf Hf O O O O O O Hf Hf O Hf Hf Hf O O Hf O Hf O O Hf O Hf O O Hf Hf O Hf O O O O O O Hf O O O O Hf O Hf O O Mg O O O Mg Mg Mg O", "tags": "01100001000110100010110101011010010101101011100000010111000111101101010122212111112121121221121211112112222111212221222222221211222111221122111111111111", "positions_angstrom": [[4.136, 7.156, 6.203], [10.436, 0.039, 12.602], [7.752, 2.037, 10.596], [8.192, 3.64, 8.522], [0.783, 10.255, 5.855], [3.46, 0.611, 8.888], [5.888, 6.121, 8.422], [4.112, 7.293, 12.021], [10.328, 5.417, 7.8], [1.398, 2.364, 6.349], [1.23, 7.497, 5.774], [7.665, 0.724, 11.57], [10.36, 9.404, 11.391], [1.045, 3.868, 5.925], [2.615, 2.657, 9.931], [9.166, 0.664, 8.72], [3.33, 0.616, 7.28], [4.938, 7.411, 8.819], [4.903, 6.193, 12.918], [4.761, 0.127, 6.741], [3.858, 8.563, 12.976], [8.728, 5.456, 13.406], [5.347, 4.935, 7.4], [3.236, 0.458, 11.416], [4.253, 4.158, 8.309], [8.951, 0.743, 12.61], [7.31, 9.97, 6.956], [1.291, 6.493, 9.734], [9.138, 8.595, 10.669], [4.71, 5.647, 6.084], [8.593, 3.296, 10.04], [0.608, 2.029, 7.73], [0.932, 1.259, 5.22], [1.051, 0.577, 9.842], [3.703, 7.352, 7.762], [3.011, 4.903, 10.657], [5.804, 9.42, 7.025], [5.029, 3.198, 10.873], [9.188, 5.711, 11.895], [8.168, 1.87, 6.575], [10.488, 1.516, 9.103], [9.794, 10.191, 6.452], [2.97, 0.249, 14.166], [3.737, 2.384, 13.059], [2.5, 6.763, 12.131], [0.265, 6.257, 5.331], [1.03, 7.616, 7.404], [5.348, 8.243, 5.957], [2.071, 10.156, 6.874], [5.714, 8.797, 8.528], [7.937, 3.423, 6.948], [10.134, 2.782, 10.04], [8.584, 0.428, 7.199], [2.565, 1.058, 10.091], [3.824, 3.735, 9.884], [1.737, 5.793, 11.088], [6.418, 3.913, 6.771], [10.377, 4.962, 6.238], [2.784, 7.264, 5.347], [4.538, 7.412, 10.428], [8.772, 7.246, 11.525], [8.464, 4.664, 10.885], [1.105, 1.23, 12.543], [0.256, 6.779, 8.569], [2.74, 1.067, 12.843], [7.875, 9.721, 10.816], [2.973, 2.084, 6.65], [9.634, 7.862, 9.239], [0.846, 8.879, 5.004], [0.334, 5.415, 11.864], [8.918, 4.305, 5.993], [5.325, 2.56, 12.406], [3.575, 0.216, 21.932], [10.194, 7.213, 20.468], [6.061, 1.964, 20.168], [9.004, 5.438, 17.82], [6.058, 5.463, 20.175], [9.983, 7.256, 18.397], [6.016, 3.524, 13.472], [7.386, 0.244, 18.103], [6.197, 1.115, 12.259], [6.356, 5.662, 15.59], [0.809, 8.962, 20.176], [7.541, 4.005, 17.5], [0.807, 5.464, 20.181], [2.708, 3.166, 15.408], [1.96, 9.151, 16.184], [2.282, 1.964, 21.56], [8.575, 8.922, 17.862], [8.823, 3.712, 21.937], [8.784, 1.969, 19.972], [7.11, 9.056, 16.258], [9.894, 0.201, 18.388], [3.537, 1.971, 19.976], [2.051, 0.068, 18.208], [10.194, 3.714, 20.465], [5.97, 0.217, 16.725], [4.378, 2.108, 16.296], [0.467, 0.16, 16.687], [8.551, 2.075, 17.738], [6.059, 8.963, 20.173], [1.741, 4.286, 14.182], [9.886, 3.665, 18.38], [3.535, 8.962, 19.979], [3.572, 3.713, 21.934], [8.781, 5.462, 19.98], [2.28, 5.462, 21.565], [3.307, 5.363, 17.876], [4.744, 7.086, 18.196], [3.213, 8.848, 17.798], [2.28, 8.962, 21.563], [2.219, 8.837, 14.221], [8.823, 0.216, 21.927], [8.822, 7.213, 21.938], [7.529, 8.962, 21.561], [9.881, 8.967, 16.408], [10.197, 0.214, 20.46], [6.382, 3.712, 21.986], [3.532, 5.462, 19.978], [7.531, 1.964, 21.557], [3.572, 7.212, 21.933], [4.947, 0.214, 20.462], [6.384, 0.215, 21.986], [1.132, 3.712, 21.992], [3.101, 1.734, 17.935], [7.529, 5.462, 21.563], [7.526, 7.07, 17.846], [5.859, 3.739, 16.45], [1.134, 0.214, 21.986], [1.132, 7.215, 21.996], [6.381, 7.214, 21.989], [9.63, 1.57, 16.229], [10.012, 5.728, 16.183], [1.817, 1.632, 16.221], [4.944, 3.713, 20.461], [8.783, 8.96, 19.978], [4.884, 3.926, 18.244], [2.315, 3.666, 17.509], [0.809, 1.965, 20.173], [4.944, 7.211, 20.462], [4.622, 8.952, 16.35], [6.032, 7.362, 16.613], [2.234, 7.037, 17.714], [4.633, 0.264, 18.273], [0.122, 5.44, 14.382], [6.882, 1.963, 16.281], [1.622, 6.961, 14.708], [3.891, 4.881, 15.858], [0.613, 7.359, 16.561], [3.108, 5.772, 14.069], [6.635, 5.343, 13.628], [0.419, 9.652, 13.862]]}, "structure_after_r2SCAN": {"cell_angstrom": [10.5, 10.5, 27.0], "elements": "Si Si O O Si O O Si O Si Si Si O O O O Si Si O O O O Si O O O O O Si O Si O O O O O Si O Si O Si O O O O O O O O O Si O Si Si Si Si O Si O O O O O Si Si O O O O O O Si O Hf O Hf O O O O O O O O O Hf O Hf Hf O O O O O O Hf Hf O Hf Hf O O O O O O Hf Hf O Hf Hf Hf O O Hf O Hf O O Hf O Hf O O Hf Hf O Hf O O O O O O Hf O O O O Hf O Hf O O Mg O O O Mg Mg Mg O", "tags": "01100001000110100010110101011010010101101011100000010111000111101101010122212111112121121221121211112112222111212221222222221211222111221122111111111111", "positions_angstrom": [[4.136, 7.156, 6.203], [10.48, -0.078, 12.65], [7.833, 2.038, 10.659], [8.192, 3.64, 8.522], [0.783, 10.255, 5.855], [3.46, 0.611, 8.888], [5.888, 6.121, 8.422], [4.235, 7.155, 11.998], [10.328, 5.417, 7.8], [1.398, 2.364, 6.349], [1.23, 7.497, 5.774], [7.733, 0.658, 11.552], [10.424, 9.326, 11.401], [1.045, 3.868, 5.925], [2.624, 2.628, 9.981], [9.166, 0.664, 8.72], [3.33, 0.616, 7.28], [4.938, 7.411, 8.819], [4.918, 5.903, 12.778], [4.761, 0.127, 6.741], [4.154, 8.366, 13.032], [8.78, 5.301, 13.347], [5.347, 4.935, 7.4], [3.212, 0.29, 11.343], [4.253, 4.158, 8.309], [8.991, 0.629, 12.623], [7.31, 9.97, 6.956], [1.317, 6.453, 9.693], [9.185, 8.557, 10.68], [4.71, 5.647, 6.084], [8.632, 3.292, 10.03], [0.608, 2.029, 7.73], [0.932, 1.259, 5.22], [1.037, 0.548, 9.823], [3.703, 7.352, 7.762], [3.05, 4.889, 10.686], [5.804, 9.42, 7.025], [5.047, 3.119, 10.865], [9.243, 5.688, 11.879], [8.168, 1.87, 6.575], [10.493, 1.508, 9.097], [9.794, 10.191, 6.452], [3.021, -0.033, 14.038], [3.794, 2.157, 13.005], [2.55, 6.898, 12.006], [0.265, 6.257, 5.331], [1.03, 7.616, 7.404], [5.348, 8.243, 5.957], [2.071, 10.156, 6.874], [5.714, 8.797, 8.528], [7.937, 3.423, 6.948], [10.173, 2.791, 10.018], [8.584, 0.428, 7.199], [2.547, 1.021, 10.085], [3.839, 3.702, 9.899], [1.791, 5.824, 11.066], [6.418, 3.913, 6.771], [10.377, 4.962, 6.238], [2.784, 7.264, 5.347], [4.623, 7.364, 10.417], [8.818, 7.222, 11.553], [8.523, 4.692, 10.817], [1.139, 1.115, 12.555], [0.256, 6.779, 8.569], [2.77, 0.868, 12.791], [7.945, 9.683, 10.767], [2.973, 2.084, 6.65], [9.645, 7.832, 9.243], [0.846, 8.879, 5.004], [0.406, 5.424, 11.872], [8.918, 4.305, 5.993], [5.349, 2.378, 12.356], [3.846, -0.257, 21.738], [10.465, 6.74, 20.275], [6.332, 1.491, 19.975], [9.245, 4.945, 17.634], [6.329, 4.99, 19.982], [10.253, 6.771, 18.207], [6.067, 3.273, 13.468], [7.65, -0.242, 17.942], [6.22, 0.958, 12.152], [6.527, 5.256, 15.439], [1.08, 8.489, 19.982], [7.794, 3.538, 17.222], [1.078, 4.991, 19.988], [2.823, 2.835, 15.328], [2.27, 8.761, 15.957], [2.552, 1.492, 21.367], [8.868, 8.434, 17.68], [9.094, 3.24, 21.743], [9.055, 1.496, 19.779], [7.413, 8.562, 16.092], [10.16, -0.264, 18.176], [3.808, 1.498, 19.783], [2.306, -0.388, 18.01], [10.465, 3.241, 20.272], [6.267, -0.296, 16.564], [4.507, 1.785, 16.065], [0.696, -0.289, 16.457], [8.78, 1.61, 17.537], [6.33, 8.49, 19.979], [1.915, 3.961, 14.028], [10.122, 3.172, 18.178], [3.806, 8.489, 19.786], [3.843, 3.24, 21.741], [9.052, 4.99, 19.786], [2.551, 4.989, 21.371], [3.57, 4.948, 17.729], [5.002, 6.633, 18.052], [3.472, 8.429, 17.615], [2.551, 8.489, 21.37], [2.327, 8.515, 14.014], [9.094, -0.257, 21.733], [9.092, 6.74, 21.745], [7.8, 8.489, 21.367], [10.172, 8.464, 16.23], [10.468, -0.259, 20.266], [6.653, 3.239, 21.792], [3.803, 4.99, 19.785], [7.802, 1.492, 21.363], [3.842, 6.74, 21.74], [5.218, -0.259, 20.268], [6.655, -0.258, 21.793], [1.403, 3.239, 21.799], [3.334, 1.298, 17.753], [7.8, 4.989, 21.37], [7.795, 6.588, 17.702], [6.063, 3.281, 16.214], [1.405, -0.258, 21.793], [1.402, 6.743, 21.802], [6.652, 6.741, 21.795], [9.792, 1.064, 16.002], [10.266, 5.246, 16.009], [1.952, 1.287, 16.137], [5.214, 3.24, 20.267], [9.054, 8.487, 19.784], [5.149, 3.478, 18.036], [2.539, 3.275, 17.425], [1.08, 1.492, 19.979], [5.215, 6.738, 20.269], [4.918, 8.492, 16.211], [6.3, 6.912, 16.496], [2.499, 6.62, 17.512], [4.88, -0.166, 18.064], [0.306, 5.106, 14.186], [7.051, 1.483, 16.099], [1.768, 6.628, 14.52], [4.059, 4.521, 15.712], [0.858, 6.873, 16.41], [3.293, 5.419, 14.046], [6.715, 5.09, 13.502], [0.505, 9.499, 13.87]]}, "run_times": ["melt and quench of 2 cells with the learned potential PET-MAD, 64 runs (152 atoms): 2,771 to 5,399 s each on 4 vCPUs (AMD EPYC, Intel Xeon).", "r²SCAN relaxation, 128 runs (152 atoms): 72 to 537 s each on 16 vCPUs (AMD EPYC, Intel Xeon).", "HSE06 single point, 4 runs (152 atoms): 340 to 747 s each on 16 vCPUs (AMD EPYC, Intel Xeon)."]}